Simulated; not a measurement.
{"formula": "Fe3Si4", "space_group": "C2/m", "property": "plasma frequency and Fermi velocity", "method": {"name": "r²SCAN", "program": "The DFT code and BoltzTraP2 26.3.1", "known_error": "In our tests on 28 metals, its plasma frequencies missed the measured ones by 13% in the median and were mostly too high, most of all in the magnets Fe and FeSn, at 1.7 and 2.6 times the measured."}, "notes": ["BoltzTraP2 interpolated the bands from 2360 irreducible k-points. The sums over the Fermi surface are at 300 K, without spin–orbit coupling. The plasma frequency is Drude's, unscreened. All electrons are taken to have one mean free path λ, which isn't calculated. Correlations that make electrons heavier are left out.", "These are the figures of the magnetic order that is given, and can change much with that order.", "The remaining notes are on the crystal's structure and ground state.", "r²SCAN puts the magnetic metals Cr, Fe and Co too low in energy beside many of their compounds, so one that has been made can seem unstable, most of all where that element is among its competing phases.", "r²SCAN can give a metal moments that are too large, or that the real one lacks, and can choose the wrong order."], "values": {"plasma_frequency_eV": 2.56, "rms_fermi_velocity_1e5_m_per_s": 3.38, "resistivity_times_mean_free_path_1e-16_ohm_m2": 27.6, "lowest_plasma_frequency_eV": 1.63, "highest_plasma_frequency_eV": 3.33, "resistivity_times_mean_free_path_along_best_axis_1e-16_ohm_m2": 17.7, "resistivity_times_mean_free_path_along_worst_axis_1e-16_ohm_m2": 60.6}, "structure": {"cell": {"a": 11.083, "b": 3.631, "c": 4.749, "beta": 105.84}, "sites": [["Fe", "2a", 0, 0, 0], ["Fe", "4i", 0.2102, 0, 0.3431], ["Si", "4i", 0.1808, 0, 0.8339], ["Si", "4i", 0.4367, 0, 0.6649]], "relaxed_in": "r²SCAN", "starting_structure": "a guess, made by putting other elements into a known structure and scaling its cell"}, "ground_state": {"method": "r²SCAN", "program": "dft", "energy_above_hull_meV_per_atom": 200, "magnetic_order": "antiferromagnetic"}, "notes_on_the_results": {"notes": ["The plasma frequency is 3.33 eV along b, 2.43 at 4° from the normal to the ab plane and 1.63 at 4° from a, with a root mean square of 2.56.", "The resistivity times λ is 17.7 × 10⁻¹⁶ Ω m² along b, 28.0 at 5° from the normal to the ab plane and 60.6 at 5° from a, with a harmonic mean of 27.6."]}, "run_times": {"this_property": ["r²SCAN single point with band energies, 11 runs (14 atoms, 525 k-points, spin-polarised): from 21 s (bands at 124 k-points) to 42 s (bands at 590 k-points) on 16 vCPUs (AMD EPYC), summing to 6.1 min.", "BoltzTraP2, band interpolation and Boltzmann transport, 4 runs (14 atoms, 16 bands): from 4 s (124 irreducible k-points) to 23 s (2,360 irreducible k-points) on 4 vCPUs (AMD EPYC), summing to 38 s.", "Together these used 1.7 vCPU-hours."]}}